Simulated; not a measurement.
{"formula": "ZnSnO3", "space_group": "R3c", "property": "self-trapping of a carrier as a small polaron", "of": {"carrier": "electron"}, "method": {"name": "r²SCAN supercell at one k-point, searched from several distortions in PBEsol, with the carrier's self-interaction avoided by taking its energy from an orbital of the distorted, neutral cell and its forces from a run with a twentieth of it", "program": "VASP 6.6.1, with our DFT code for the permittivities", "known_error": "In 34 cases in oxides and halides, of which only three were free holes, it agreed with measurement on whether a carrier traps itself."}, "notes": ["A starting distortion around a single atom was calculated for Sn, and for no other element.", "The values leave out spin–orbit coupling.", "The remaining notes are on the crystal's structure and ground state.", "The gap of an oxide of Zn, Cd, In or tetravalent Sn in r²SCAN is often half the real one."], "caution": "The crystal's structure or ground state is in some doubt; see the notes after the results.", "structure": {"cell": {"a": 5.27, "c": 14.02}, "sites": [["Zn", "6a", 0, 0, 0], ["Sn", "6a", 0, 0, 0.2179], ["O", "18b", 0.0358, 0.3569, 0.2876]], "relaxed_in": "r²SCAN", "starting_structure": "a calculated one from the Materials Project"}, "values": {"trapping_energy_eV": 0.0}, "ground_state": {"method": "r²SCAN", "program": "our DFT code", "energy_above_hull_meV_per_atom": 32, "magnetic_order": "none"}, "notes_on_the_results": {"notes": ["The supercell has 80 atoms, and its images lie 10.5 Å apart. In that cell, at one mean-value k-point, away from Γ, VASP relaxed two starting distortions with PBEsol, in which none bound the electron, and then the likeliest of them with r²SCAN. In r²SCAN, at that k-point, the undistorted cell's lowest empty orbital is 50% on O, 37% on Sn and 13% on Zn, counting only what lies within spheres about the atoms, which would miss much of it if it is s-like.", "No self-trapped electron was found. From the likeliest starting structure it spread too far to count as localised in both functionals, even when the forces that it exerts on the atoms were artificially increased. So the trapping energy is given as 0. A large polaron, wider than the cell, isn't ruled out.", "The remaining notes are on the crystal's structure and ground state.", "Only estimates put some other structures of this formula higher, so one may still be lower. They rest partly on a stored DFT result in VASP's r²SCAN+rVV10, shifted by a fit to the scale of our DFT code's r²SCAN, and partly on a structure that a learned potential relaxed, and DFT didn't."]}, "run_times": {"this_property": ["Our DFT code, r²SCAN single point (10 atoms, 108 k-points): 4 s on 4 vCPUs (AMD EPYC).", "Our DFT code, r²SCAN DFPT Γ-point phonons, permittivity and Born charges with their ground state (10 atoms, 5×5×5 k-mesh, further k-points of its own for the field's response): 28 s on 16 vCPUs (AMD EPYC).", "pydefect, finite-size charge corrections: 2 s on 4 vCPUs (Intel Xeon)."]}}